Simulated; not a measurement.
{"property": "how strain changes a point defect's energies", "host": "fcc Al", "formula": "Al", "defect": "W on a site of Al", "symbol": "W_Al", "method": "Plane-wave PAW DFT, in a supercell of 108 sites with 8×8×8 k-points, Methfessel–Paxton smearing of 0.2 eV and the defect's own symmetry, at 0 K and without vibrations, dispersion or spin–orbit coupling. It started on that site and was rattled and relaxed, and no other site was searched. PBEsol relaxed the atoms to 0.005 eV/Å without strain, and to 0.01 at each strain of the series. r²SCAN and RPBE each moved the atoms again, without strain. Each method has its own lattice and elastic constants, and its cutoff's middle is 390 eV in PBEsol, 450 eV in r²SCAN and 390 eV in RPBE. Each relaxed cell was searched for lower electronic states of that symmetry. A strained one starts from the unstrained structure and magnetic order, so another form may come lower under strain. Dipoles come from the stress less the perfect supercell's, averaged over the defect's own symmetry.", "known_error": "On about 4×4×4 k-points the main method (PBEsol, or RPBE in Fe, Co and Ni) missed 63 measured volumes of solutes and vacancies in elemental metals by just over 25% of their mean size on average, with every clear sign right, which narrowly fails a mark that was set beforehand. It was worst in iron and for both vacancies that were checked, whose contractions came out about twice the measured ones. No compound was checked. The series' departures from straight lines depend on the k-mesh, and are unsure.", "definitions": "Strain and stress are positive in tension. The conventional cell's a lies along x and its b in the plane of x and y, and tensors are listed as xx, yy, zz, yz, xz and xy. The elastic dipole is minus the formation energy's slope in the strain, with the atoms' chemical potentials fixed. The relaxation volume is that energy's slope in the pressure, where 1 Å³ is 6.24 meV/GPa. It's the crystal's change of volume at a fixed number of sites. An atom's listed neighbours are only its nearest, and may leave out bonds that are over about a tenth longer. Under biaxial strain the crystal is a film on the named plane with a free face, and under uniaxial stress a bar along the named direction with free sides, both by linear elasticity.", "notes": [], "host_crystal": {"space_group": "Fm-3m", "a_b_c_Å": {"PBEsol": [4.015, 4.015, 4.015], "r²SCAN": [3.994, 3.994, 3.994], "RPBE": [4.065, 4.065, 4.065]}, "volume_per_atom_Å3": {"PBEsol": 16.18, "r²SCAN": 15.93, "RPBE": 16.8}, "bulk_modulus_GPa": {"PBEsol": 82, "r²SCAN": 92, "RPBE": 76}, "elastic_constants_in_PBEsol_GPa": {"C11": 118, "C12": 64, "C44": 36}}, "structure_in_PBEsol": {"point_group_within_0.04_Å": "m-3m", "in_words": "One W has 12 Al at 2.77 Å, and lies on a site of Al, which in the perfect crystal has 12 neighbours at a mean 2.84 Å.", "nearest_atoms_Å": ["W 0.00 0.00 0.00", "Al 1.96 1.96 0.00", "Al 1.96 0.00 1.96", "Al 1.96 0.00 -1.96", "Al -1.96 1.96 0.00", "Al -1.96 -1.96 0.00", "Al 0.00 -1.96 -1.96", "Al -1.96 0.00 1.96", "Al 0.00 1.96 1.96", "Al 0.00 -1.96 1.96", "Al 1.96 -1.96 0.00", "Al -1.96 0.00 -1.96", "Al 0.00 1.96 -1.96"]}, "Bader_charges_and_volumes_in_PBEsol": "W -2.64 e and 28.9 Å³", "elastic_dipole_eV": {"PBEsol": [-2.6, -2.6, -2.6, 0.0, 0.0, 0.0], "r²SCAN": [-1.7, -1.7, -1.7, 0.0, 0.0, 0.0], "RPBE": [-2.5, -2.5, -2.5, 0.0, 0.0, 0.0]}, "relaxation_volume_Å3": {"PBEsol": -5.1, "r²SCAN": -3.0, "RPBE": -5.4}, "slopes_of_the_formation_energy": {"meV_per_%_of_biaxial_strain": {"(1 1 1)": {"PBEsol": 29, "r²SCAN": 20, "RPBE": 27}}, "meV_per_%_of_strain_under_uniaxial_stress": {"[1 0 0]": {"PBEsol": 8, "r²SCAN": 6, "RPBE": 7}}}, "agreement_of_the_methods": "Each of the defect's volumes and slopes has 3 methods. Of the 2 that aren't close to zero, they agree on every sign, and their range is a median 37% of the largest size. With PBEsol on 10×10×10 k-points, the relaxation volume of the defect is -5.4 Å³ against -5.1, which differs by 2% of the host's volume per atom. Its dipole's components change by up to 0.1 eV and its principal values by 0.1, of at most 2.6.", "series_in_PBEsol": {"hydrostatic_pressure": {"volume_change_%": [-1.5, 0.0, 1.5], "pressure_GPa": [1.28, 0.0, -1.19], "defect": {"change_in_formation_energy_meV": [-38, 0, 41], "mean_distance_from_W_to_its_12_nearest_Al_Å": [2.766, 2.775, 2.784]}}, "biaxial_strain_on_(1 1 1)": {"strain_%": [-2.0, -1.0, 0.0, 1.0, 2.0], "stress_GPa": [-3.16, -1.48, 0.0, 1.28, 2.36], "volume_change_per_unit_strain": 1.12, "defect": {"change_in_formation_energy_meV": [-62, -29, 0, 34, 68], "mean_distance_from_W_to_its_12_nearest_Al_Å": [2.76, 2.769, 2.775, 2.782, 2.789]}}, "uniaxial_stress_along_[1 0 0]": {"strain_%": [-1.0, 0.0, 1.0], "stress_GPa": [-0.74, 0.0, 0.73], "volume_change_per_unit_strain": 0.3, "defect": {"change_in_formation_energy_meV": [-7, 0, 10], "mean_distance_from_W_to_its_12_nearest_Al_Å": [2.774, 2.775, 2.777]}}}, "run_times": ["PBEsol relaxation, in the DFT code (108 atoms): 24 s on 16 vCPUs (Intel Xeon).", "PBEsol relaxation and search for lower states of the perfect supercell, in the DFT code, 2 runs (108 atoms): 41 to 58 s each on 16 vCPUs (AMD EPYC).", "PBEsol relaxation and search for lower states, in the DFT code, 2 runs (108 atoms): 149 to 201 s each on 16 vCPUs (Intel Xeon).", "PBEsol relaxations and searches for lower states under strain of the perfect supercell, in the DFT code, 3 runs (108 atoms): 75 to 304 s each on 16 vCPUs (AMD EPYC).", "PBEsol relaxations and searches for lower states under strain, in the DFT code, 3 runs (108 atoms): 187 to 1,075 s each on 16 vCPUs (AMD EPYC).", "r²SCAN relaxation and search for lower states of the perfect supercell, in the DFT code (108 atoms): 57 s on 16 vCPUs (AMD EPYC).", "r²SCAN relaxation and search for lower states, in the DFT code (108 atoms): 281 s on 16 vCPUs (Intel Xeon).", "RPBE relaxation and search for lower states of the perfect supercell, in the DFT code (108 atoms): 39 s on 16 vCPUs (AMD EPYC).", "RPBE relaxation and search for lower states, in the DFT code (108 atoms): 90 s on 16 vCPUs (AMD EPYC)."]}